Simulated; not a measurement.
{"formula": "Sr4As2O", "space_group": "I4/mmm", "property": "surface energy and band edges", "of": {"face": "(1 0 3)", "termination": "half a plane of Sr, with As at 1.47 Å beneath it as cut"}, "method": {"name": "r²SCAN+rVV10 on a slab, with HSE06 for the band edges that are marked so", "program": "dft", "known_error": "In our tests on ten faces, ionisation energies were on average 0.4 eV off in HSE06 and 0.8 in r²SCAN, and up to 1.1 and 1.7 too low (MgO), and seven faces' affinities 0.3 and 0.4 eV off on average, and up to 0.9 and 1.2; the surface energy is untested."}, "notes": ["The band edges are the crystal's own, and leave out the face's states in the gap.", "The cut leaves half of one plane on each side, and a face that ends in a whole plane can have very different values.", "The cut breaks 17.1 Sr–As (3.11 to 3.47 Å) and 3.8 Sr–O (2.41 to 2.82 Å) bonds per nm², for the two new faces together.", "The slab is bare and stoichiometric. A learned potential (PET-OMat) chose its cut and starting positions, from which r²SCAN+rVV10 relaxed it, with its middle held. A reconstruction may have been missed.", "The remaining notes are on the crystal's structure and ground state.", "The gap in r²SCAN+rVV10 is typically 20 to 30% too narrow, by our tests."], "caution": "Some of these results are doubtful; see the notes after them.", "values": {"surface_energy_J_per_m2": 0.88, "ionisation_energy_eV": 2.05, "electron_affinity_eV": 0.54, "ionisation_energy_hse06_eV": 2.11, "electron_affinity_hse06_eV": 0.28, "gap_at_face_eV": 0.8, "empty_surface_states_below_conduction_bottom_eV": 0.71, "tensile_surface_stress_averaged_over_directions_N_per_m": 0.1, "outer_atoms_move_out_from_slab_middle_A": {"Sr": {"least": -0.65, "greatest": -0.45}}}, "structure": {"cell": {"a": 4.827, "c": 16.284}, "sites": [["Sr", "4c", 0, 0.5, 0], ["Sr", "4e", 0, 0, 0.1731], ["As", "4e", 0, 0, 0.364], ["O", "2a", 0, 0, 0]], "relaxed_in": "r²SCAN+rVV10", "starting_structure": "a calculated one from the Materials Project", "slab": {"atoms": 84, "thickness_A": 21.6, "surface_cell": {"a": 9.65, "b": 11.16, "gamma": 102.5}}}, "ground_state": {"method": "r²SCAN+rVV10", "program": "dft", "energy_above_hull_meV_per_atom": 0, "magnetic_order": "none"}, "notes_on_the_results": {"notes": ["The lowest of the face's empty states lies only 1.25 eV under the vacuum level, and so may reach well outside the face.", "Another cut of this face gives 0.87 J/m²."]}, "run_times": {"this_property": ["The learned potential PET-OMat, first guess at the structure, which DFT may not use (7 atoms): 12 s on 4 vCPUs (Intel Xeon).", "The learned potential PET-OMat, screening and relaxations of candidate slabs, 3 runs (at most 128 atoms): from 34 s (1 face) to 3.5 min (14 faces) on 16 vCPUs (Intel Xeon), summing to 5.0 min.", "r²SCAN+rVV10 relaxation in a fixed cell (14 atoms, 16 k-points, cell with vacuum, 5 steps): 30 s on 4 vCPUs (Intel Xeon).", "r²SCAN+rVV10 relaxation in a fixed cell, 9 runs (cell with vacuum): from 12 s (21 atoms, 16 k-points, 4 steps) to 1.7 min (84 atoms, 6 k-points, 7 steps) on 16 vCPUs (AMD EPYC), summing to 7.8 min.", "r²SCAN+rVV10 single point, 7 runs: from 8 s (7 atoms, 75 k-points) to 44 s (21 atoms, 9 k-points, cell with vacuum) on 4 vCPUs, summing to 2.4 min.", "r²SCAN+rVV10 single point, 13 runs: from 12 s (42 atoms, 3 k-points, cell with vacuum) to 84 s (84 atoms, 9 k-points, cell with vacuum) on 16 vCPUs (AMD EPYC), summing to 9.2 min.", "r²SCAN+rVV10 single point with band energies, 5 runs (cell with vacuum): from 17 s (21 atoms, 25 k-points, bands at 17 k-points) to 3.1 min (84 atoms, 9 k-points, bands at 14 k-points) on 16 vCPUs (AMD EPYC), summing to 10 min.", "r²SCAN+rVV10 single point with band energies (7 atoms, 75 k-points, bands at 1 k-point): 8 s on 4 vCPUs (Intel Xeon).", "HSE06 single point with band energies (7 atoms, 75 k-points, bands at 1 k-point): 15 s on 16 vCPUs (AMD EPYC).", "HSE06 single point, 3 runs (cell with vacuum): from 40 s (14 atoms, 9 k-points) to 34 min (42 atoms, 3 k-points) on 16 vCPUs (AMD EPYC), summing to 43 min.", "HSE06 single point, 2 runs (56 atoms, 4 k-points, cell with vacuum): 1.8 to 2.1 h each on 32 vCPUs (AMD EPYC).", "Together these used 147 vCPU-hours.", "These runs were for 5 cuts of its faces together."]}}